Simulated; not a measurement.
{"formula": "ZrCo4Ga", "space_group": "F-43m", "property": "orbital make-up of the electronic states", "method": {"name": "r²SCAN, with Löwdin's projections of the states", "program": "our DFT code", "known_error": "In our tests on 61 crystals, our DFT code and VASP agreed within 0.05 eV on a centre and 1 point on a share nine times in ten, but another choice of orbitals often changes a share by 10 to 60% of itself, and typically moves a centre by 0.1 eV, or by 0.3 for an early metal's d and 0.7 for a metal's p."}, "notes": ["Our DFT code projects the states on free atoms' orbitals, made orthogonal by Löwdin's method, and our own script averages over energy, so counts and shares are approximate.", "A shell's centre is the mean energy of the middle 80% of its filled states, over all its element's atoms, and its marks are the means around their 10% and 90% points. Its count includes its share of the bonds, so a formally empty shell has one too.", "Energies are from the Fermi level, and states are counted down to −12 eV, or −17 for Zr 4d, Ga 4s and Ga 4p. A shell may have gaps between its marks, so its centre is a mean and needn't be a level. Weight in a distant band can pull a mark far out, and the centre too.", "Densities of states are of both spins, and are converged to about 5%, except beside narrow peaks and in dips. Those at the Fermi level are averaged over about 0.1 eV, so beside a steep edge they take in its tail.", "The rest of the states lies in shells that aren't named, such as most elements' outer s, or in no orbital, as between the atoms. Most metals' empty p shells aren't projected on, so their neighbours' counts and shares take in part of that weight.", "The remaining notes are on the crystal's structure and ground state.", "r²SCAN puts the magnetic metals Cr, Fe and Co too low in energy beside many of their compounds, so one that has been made can seem unstable, most of all where that element is among its competing phases.", "r²SCAN can give a metal moments that are too large, or that the real one lacks, and can choose the wrong order."], "structure": {"cell": {"a": 6.809}, "sites": [["Zr", "4a", 0, 0, 0], ["Co", "16e", 0.6253, 0.6253, 0.6253], ["Ga", "4c", 0.25, 0.25, 0.25]], "relaxed_in": "r²SCAN", "starting_structure": "a calculated one from the Alexandria database"}, "values": {"filled_shells": {"Zr 4d": {"electrons_per_atom": 3.3, "centre_eV": -2.84, "lower_mark_eV": -5.8, "upper_mark_eV": -0.6}, "Co 3d": {"electrons_per_atom": 7.7, "centre_eV": -2.8, "lower_mark_eV": -4.6, "upper_mark_eV": -0.9}, "Ga 4s": {"electrons_per_atom": 1.2, "centre_eV": -7.42, "lower_mark_eV": -8.9, "upper_mark_eV": -3.1}, "Ga 4p": {"electrons_per_atom": 2.7, "centre_eV": -3.55, "lower_mark_eV": -6.1, "upper_mark_eV": -0.6}}, "states_at_the_fermi_level_per_eV_per_atom": 1.41, "mean_states_per_eV_per_atom_in_ranges_from_the_fermi_level": {"−1.5 to 0 eV": 0.79, "−0.3 to 0 eV": 1.05, "0 to 0.3 eV": 0.99, "0 to 1.5 eV": 0.89}, "shares_at_the_fermi_level_percent": {"Co 3d": 71, "Ga 4p": 10, "Zr 4d": 10, "Ga 4s": 1, "the rest": 8}, "states_at_the_fermi_level_per_eV_per_atom_of_its_element": {"Zr 4d": 0.83, "Co 3d": 1.51, "Ga 4s": 0.044, "Ga 4p": 0.88}}, "ground_state": {"method": "r²SCAN", "program": "our DFT code", "energy_above_hull_meV_per_atom": 91, "magnetic_order": "ferromagnetic"}, "notes_on_the_results": {"notes": ["Within 1.5 eV of the Fermi level the density of states, per eV and atom and averaged over about 0.1 eV, is highest (1.41) at −0.05 eV. It stays above half of that from −0.23 to +0.23 eV. Within 1.5 eV of the Fermi level it is lowest (0.50) at −0.35 eV."]}, "run_times": {"this_property": ["Our DFT code, r²SCAN single point with density of states (6 atoms, 9×9×9 k-mesh, 17×17×17 k-mesh for the density of states, spin-polarised): 80 s on 4 vCPUs (AMD EPYC)."]}}